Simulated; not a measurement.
{"material": "amorphous Zr₀.₆Zn₀.₄O₁.₆ on 4H-SiC", "family": "amorphous insulators on GaN and silicon carbide", "design": {"channel": "4H-SiC", "host": "Zr", "guest": "Zn", "share": 0.4, "nitrogen": 0}, "what": "one cell of amorphous Zr₀.₆Zn₀.₄O₁.₆", "formula": "Zn17Zr25O67", "method": "Quenched from the melt with the learned potential PET-MAD, which also gave the vibrations, and relaxed with its cell in r²SCAN (our DFT code). The gap with vibrations is from one snapshot, so its difference from the gap at rest is noisy. A gap is at Γ. It passes over one filled level for every 20 anions, and up to as many empty ones that are spread over fewer than ten atoms. The optical permittivity is from r²SCAN in VASP.", "check_against_measurements": {"summary": "Barriers for holes were compared with 18 photoemission values from three groups, mostly of simple oxides on GaN. A change of insulator within one group's values was 0.63 eV off, against 1.03 eV for predicting no change, but among the metal oxides alone it was hardly better than predicting no change. Barriers for electrons failed the same check (1.6 eV off, no better than no change), and oxynitrides, the interface's own dipole and the other properties are unchecked.", "properties": {"barrier for holes": {"bar": "missed, with an error in a change of 0.63 eV, where 0.5 was allowed and predicting no change gives 1.03", "least_change_taken_as_resolved": "0.65 eV"}}, "failed": {"barrier for electrons": "an error in a change of 1.63 eV, against a bar of 0.50 and 1.60 for predicting no change"}}, "known_limit": "Against 12 measured cases on GaN and SiC, ten of this method's conduction edges were within about 0.8 eV, as often high as low. MgO's was about 3 eV too low, and that of an oxide of Al and Ti 1.5 eV too high. So a change in the barrier for electrons between insulators was no better than predicting none.", "caveats": ["By our own rule, a cell is partly crystallised if its cations' strongest Bragg peak is over half a perfect crystal's. Glassy ones have 0.15 to 0.4 of it, and some lie between.", "The hybrid's gaps of these glasses can miss those of real films by about 2 eV either way. Silica's is 9.9 eV against a measured 8.9 (Afanas'ev and Stesmans, 2000), and MgO's barriers on GaN are 2.3 eV for holes and 0.1 for electrons, against a measured 1.2 and 2.8 (Supardan and colleagues, 2019)."], "quench_ps": 14.7, "partly_crystallised": false, "density_g_cm3": 5.382, "optical_permittivity_zz": 4.297, "gap_ev": {"r2scan": 3.848, "hse06": 5.038, "dielectric_dependent_pbe0": 5.612, "dielectric_dependent_pbe0_with_vibrations": 5.401}, "cations": {"Zn": {"anions_around": 4.235, "median_bond_angstrom": 1.993}, "Zr": {"anions_around": 6.32, "median_bond_angstrom": 2.114}}, "largest_force_left_ev_angstrom": 0.056, "structure_from_learned_potential": {"lattice_angstrom": [[11.139, 0.0, 0.0], [0.0, 11.139, 0.0], [0.0, 0.0, 11.139]], "sites_fractional": [["Zn", 0.8005, 0.5806, 0.0521], ["O", 0.8049, 0.8716, 0.0068], ["O", 0.3003, 0.6141, 0.4222], ["Zr", 0.4002, 0.9398, 0.5551], ["Zr", 0.0105, 0.2234, 0.5682], ["O", 0.2864, 0.92, 0.0501], ["O", 0.1825, 0.2251, 0.0871], ["Zr", 0.9622, 0.7799, 0.9437], ["Zr", 0.1643, 0.7459, 0.417], ["O", 0.3623, 0.76, 0.8557], ["O", 0.8751, 0.6265, 0.8911], ["O", 0.9148, 0.2239, 0.1101], ["O", 0.844, 0.2049, 0.6372], ["Zr", 0.9004, 0.5141, 0.4583], ["O", 0.6223, 0.5718, 0.0083], ["Zr", 0.2176, 0.7071, 0.7405], ["Zr", 0.6273, 0.487, 0.3561], ["Zr", 0.6611, 0.7843, 0.4327], ["O", 0.9188, 0.9805, 0.1941], ["O", 0.2378, 0.482, 0.2273], ["O", 0.5138, 0.4395, 0.5075], ["O", 0.6908, 0.0642, 0.1126], ["O", 0.3276, 0.1058, 0.5244], ["Zr", 0.9271, 0.5179, 0.7537], ["Zr", 0.9469, 0.843, 0.5945], ["O", 0.9374, 0.6837, 0.1221], ["Zn", 0.2536, 0.7479, 0.0306], ["O", 0.3638, 0.2508, 0.3263], ["O", 0.0813, 0.1789, 0.4082], ["O", 0.031, 0.9589, 0.9805], ["O", 0.2792, 0.8913, 0.4138], ["Zr", 0.8272, 0.2958, 0.2586], ["Zr", 0.443, 0.6151, 0.5616], ["Zr", 0.7867, 0.2474, 0.807], ["Zr", 0.2132, 0.3957, 0.7049], ["Zn", 0.7193, 0.2179, 0.5181], ["Zn", 0.2294, 0.4961, 0.0151], ["O", 0.8904, 0.6487, 0.6121], ["O", 0.7631, 0.3808, 0.4333], ["O", 0.9233, 0.3679, 0.8567], ["O", 0.2229, 0.0893, 0.8877], ["Zn", 0.3194, 0.2348, 0.947], ["O", 0.6254, 0.2521, 0.7121], ["O", 0.7342, 0.0751, 0.8733], ["Zr", 0.5911, 0.9118, 0.1399], ["Zn", 0.1573, 0.0495, 0.0676], ["O", 0.2125, 0.9067, 0.7574], ["O", 0.5357, 0.8755, 0.9699], ["O", 0.4267, 0.33, 0.0531], ["Zn", 0.3056, 0.3256, 0.1822], ["Zn", 0.8629, 0.8153, 0.1976], ["O", 0.9577, 0.411, 0.3092], ["Zn", 0.0305, 0.5467, 0.2056], ["O", 0.451, 0.117, 0.9197], ["O", 0.4671, 0.0256, 0.2174], ["Zn", 0.1895, 0.4657, 0.3943], ["O", 0.0138, 0.0238, 0.6034], ["O", 0.0113, 0.8599, 0.4078], ["O", 0.6627, 0.755, 0.8111], ["O", 0.4975, 0.4825, 0.2263], ["Zr", 0.3203, 0.9123, 0.235], ["Zr", 0.3588, 0.9522, 0.8734], ["O", 0.7541, 0.4662, 0.7095], ["O", 0.6045, 0.6937, 0.5802], ["O", 0.2293, 0.3595, 0.5194], ["Zr", 0.5249, 0.6767, 0.8941], ["O", 0.6807, 0.302, 0.9579], ["Zr", 0.3805, 0.6212, 0.2445], ["Zn", 0.6874, 0.9107, 0.8631], ["O", 0.2219, 0.7465, 0.2307], ["O", 0.3798, 0.3004, 0.6967], ["O", 0.9866, 0.4106, 0.5881], ["O", 0.1647, 0.0244, 0.2492], ["O", 0.5335, 0.9093, 0.4481], ["Zr", 0.5904, 0.403, 0.0816], ["O", 0.1303, 0.7197, 0.9151], ["Zn", 0.6015, 0.1464, 0.989], ["Zn", 0.5834, 0.4173, 0.7039], ["O", 0.1156, 0.2188, 0.7087], ["Zn", 0.5291, 0.1677, 0.2963], ["O", 0.7591, 0.6137, 0.3939], ["Zn", 0.4858, 0.1623, 0.7502], ["O", 0.0574, 0.4645, 0.0561], ["O", 0.9553, 0.8672, 0.7769], ["O", 0.1066, 0.5452, 0.7583], ["O", 0.6367, 0.2905, 0.2377], ["Zr", 0.9917, 0.0304, 0.3456], ["O", 0.3574, 0.77, 0.6121], ["O", 0.5133, 0.563, 0.757], ["Zr", 0.0435, 0.3021, 0.99], ["O", 0.7515, 0.4658, 0.18], ["O", 0.4609, 0.9911, 0.7202], ["O", 0.9517, 0.1486, 0.8864], ["O", 0.3557, 0.6072, 0.0481], ["Zr", 0.0788, 0.0322, 0.7872], ["O", 0.2107, 0.3665, 0.8924], ["O", 0.4536, 0.7888, 0.197], ["Zn", 0.2414, 0.1348, 0.3714], ["O", 0.3042, 0.5519, 0.6698], ["O", 0.1129, 0.7485, 0.593], ["Zn", 0.7211, 0.645, 0.6932], ["O", 0.5613, 0.1868, 0.4691], ["O", 0.0517, 0.5992, 0.3825], ["O", 0.8523, 0.1542, 0.3777], ["Zr", 0.4064, 0.2747, 0.5139], ["O", 0.522, 0.6449, 0.379], ["O", 0.7024, 0.8238, 0.2525], ["Zr", 0.8644, 0.0506, 0.026], ["O", 0.7891, 0.8705, 0.5224]]}, "structure_after_r2scan": {"lattice_angstrom": [[11.155, -0.2, 0.175], [-0.2, 11.015, 0.046], [0.175, 0.046, 11.217]], "sites_fractional": [["Zn", 0.7976, 0.5786, 0.0509], ["O", 0.8011, 0.8673, 0.0158], ["O", 0.3073, 0.6096, 0.4232], ["Zr", 0.4086, 0.9496, 0.5479], ["Zr", 0.0199, 0.2283, 0.5749], ["O", 0.2869, 0.9078, 0.0418], ["O", 0.1708, 0.2269, 0.0827], ["Zr", 0.9643, 0.7754, 0.9468], ["Zr", 0.1818, 0.7523, 0.429], ["O", 0.3681, 0.7556, 0.8406], ["O", 0.8756, 0.6212, 0.8929], ["O", 0.9063, 0.2322, 0.1066], ["O", 0.8479, 0.2069, 0.6348], ["Zr", 0.9001, 0.5164, 0.4522], ["O", 0.6197, 0.5688, 0.0073], ["Zr", 0.2172, 0.7071, 0.744], ["Zr", 0.6303, 0.5005, 0.3521], ["Zr", 0.6705, 0.797, 0.432], ["O", 0.9209, 0.9826, 0.2051], ["O", 0.2386, 0.4779, 0.2308], ["O", 0.5076, 0.4459, 0.5039], ["O", 0.6976, 0.0649, 0.1096], ["O", 0.314, 0.1043, 0.5314], ["Zr", 0.9239, 0.5198, 0.7487], ["Zr", 0.9571, 0.8398, 0.5984], ["O", 0.9417, 0.6818, 0.1218], ["Zn", 0.2406, 0.7343, 0.0441], ["O", 0.3531, 0.2414, 0.329], ["O", 0.0565, 0.1552, 0.4127], ["O", 0.0303, 0.9551, 0.9853], ["O", 0.2965, 0.8995, 0.4026], ["Zr", 0.8144, 0.2974, 0.2544], ["Zr", 0.4477, 0.6216, 0.5614], ["Zr", 0.7834, 0.2483, 0.8042], ["Zr", 0.2208, 0.3963, 0.7128], ["Zn", 0.7121, 0.224, 0.523], ["Zn", 0.2552, 0.4785, 0.0266], ["O", 0.8813, 0.6568, 0.6139], ["O", 0.752, 0.3866, 0.4289], ["O", 0.9211, 0.3682, 0.8541], ["O", 0.2284, 0.0873, 0.888], ["Zn", 0.3191, 0.2304, 0.9506], ["O", 0.6288, 0.2475, 0.7034], ["O", 0.7395, 0.0745, 0.8744], ["Zr", 0.6033, 0.9019, 0.1314], ["Zn", 0.1561, 0.0461, 0.0694], ["O", 0.2118, 0.903, 0.7618], ["O", 0.5384, 0.8706, 0.9646], ["O", 0.4072, 0.3438, 0.0549], ["Zn", 0.2848, 0.3097, 0.1923], ["Zn", 0.8668, 0.8121, 0.194], ["O", 0.9494, 0.4153, 0.3036], ["Zn", 0.0429, 0.5491, 0.2065], ["O", 0.4537, 0.1172, 0.9188], ["O", 0.4811, 0.0227, 0.2035], ["Zn", 0.1873, 0.4684, 0.401], ["O", 0.0134, 0.0269, 0.6208], ["O", 0.0386, 0.8685, 0.4219], ["O", 0.67, 0.7507, 0.8147], ["O", 0.4981, 0.4843, 0.2308], ["Zr", 0.3279, 0.9158, 0.2216], ["Zr", 0.3591, 0.9473, 0.8707], ["O", 0.7514, 0.4604, 0.714], ["O", 0.6071, 0.714, 0.5829], ["O", 0.2108, 0.3509, 0.5243], ["Zr", 0.5224, 0.6752, 0.8965], ["O", 0.6693, 0.3039, 0.9523], ["Zr", 0.3856, 0.6222, 0.2461], ["Zn", 0.6968, 0.908, 0.8621], ["O", 0.2289, 0.7421, 0.2342], ["O", 0.3861, 0.305, 0.6906], ["O", 0.9752, 0.4159, 0.5816], ["O", 0.1931, 0.0294, 0.2351], ["O", 0.5506, 0.9245, 0.4452], ["Zr", 0.5802, 0.3999, 0.0821], ["O", 0.1307, 0.7165, 0.918], ["Zn", 0.6031, 0.139, 0.9899], ["Zn", 0.5746, 0.4109, 0.7003], ["O", 0.1167, 0.2246, 0.7179], ["Zn", 0.5259, 0.1587, 0.2995], ["O", 0.7654, 0.6248, 0.3964], ["Zn", 0.482, 0.1643, 0.7487], ["O", 0.0691, 0.4694, 0.0561], ["O", 0.9574, 0.8606, 0.7812], ["O", 0.1052, 0.5393, 0.7565], ["O", 0.6286, 0.2825, 0.2239], ["Zr", 0.9357, 0.0186, 0.3745], ["O", 0.3477, 0.7763, 0.5913], ["O", 0.5192, 0.564, 0.7517], ["Zr", 0.0417, 0.3106, 0.987], ["O", 0.7424, 0.4714, 0.1835], ["O", 0.4602, 0.9921, 0.7143], ["O", 0.9569, 0.1466, 0.8909], ["O", 0.3649, 0.6138, 0.0471], ["Zr", 0.0803, 0.0331, 0.7944], ["O", 0.2187, 0.3678, 0.8922], ["O", 0.464, 0.7855, 0.1921], ["Zn", 0.222, 0.1124, 0.3819], ["O", 0.3089, 0.5565, 0.6709], ["O", 0.1107, 0.7432, 0.5999], ["Zn", 0.7101, 0.6372, 0.6937], ["O", 0.5496, 0.1874, 0.4705], ["O", 0.0601, 0.6018, 0.3851], ["O", 0.814, 0.1552, 0.3738], ["Zr", 0.3977, 0.2756, 0.5046], ["O", 0.5301, 0.6563, 0.38], ["O", 0.7061, 0.821, 0.2514], ["Zr", 0.8684, 0.0525, 0.032], ["O", 0.8201, 0.8992, 0.4871]]}, "run_times": ["r²SCAN and HSE06 on the channel's crystal in our DFT code (8 atoms): 8 s on 16 vCPUs (Intel Xeon).", "melt, quench and vibrations of the glass with PET-MAD, 6 runs (109 atoms): 2,096 to 2,521 s each on 4 vCPUs (AMD EPYC).", "r²SCAN relaxation of the glass in our DFT code, 6 runs (109 atoms): 171 to 1,187 s each on 16 vCPUs (AMD EPYC, Intel Xeon).", "levels of the glass in our DFT code, once with HSE06 and twice with dielectric-dependent PBE0, 6 runs (109 atoms): 314 to 492 s each on 16 vCPUs (AMD EPYC, Intel Xeon).", "melt and quench of the insulator on the channel with PET-MAD, 10 runs (284 atoms): 962 to 2,469 s each on 16 vCPUs (AMD EPYC).", "r²SCAN relaxation of the stack in our DFT code, 10 runs (380 atoms): 223 to 596 s each on 16 vCPUs (Intel Xeon)."]}